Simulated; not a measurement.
{"formula": "Hf3NiSi3", "space_group": "C2/m", "property": "orbital make-up of the electronic states", "method": {"name": "r²SCAN, with Löwdin's projections of the states", "program": "our DFT code", "known_error": "In our tests on 61 crystals, our DFT code and VASP agreed within 0.05 eV on a centre and 1 point on a share nine times in ten, but another choice of orbitals often changes a share by 10 to 60% of itself, and typically moves a centre by 0.1 eV, or by 0.3 for an early metal's d and 0.7 for a metal's p."}, "notes": ["Our DFT code projects the states on free atoms' orbitals, made orthogonal by Löwdin's method, and our own script averages over energy, so counts and shares are approximate.", "A shell's centre is the mean energy of the middle 80% of its filled states, over all its element's atoms, and its marks are the means around their 10% and 90% points. Its count includes its share of the bonds, so a formally empty shell has one too.", "Energies are from the Fermi level, and states are counted down to −12 eV, or −17 for Hf 5d and Si 3p. A shell may have gaps between its marks, so its centre is a mean and needn't be a level. Weight in a distant band can pull a mark far out, and the centre too.", "Densities of states are of both spins, and are converged to about 5%, except beside narrow peaks and in dips. Those at the Fermi level are averaged over about 0.1 eV, so beside a steep edge they take in its tail.", "The rest of the states lies in shells that aren't named, such as most elements' outer s, or in no orbital, as between the atoms. Most metals' empty p shells aren't projected on, so their neighbours' counts and shares take in part of that weight.", "These states are calculated without spin–orbit coupling, which would split Hf 5d."], "values": {"filled_shells": {"Hf 5d": {"electrons_per_atom": 3.3, "centre_eV": -2.64, "lower_mark_eV": -7.2, "upper_mark_eV": -0.5}, "Ni 3d": {"electrons_per_atom": 8.9, "centre_eV": -2.62, "lower_mark_eV": -4.1, "upper_mark_eV": -1.1}, "Si 3p": {"electrons_per_atom": 3.0, "centre_eV": -3.94, "lower_mark_eV": -7.4, "upper_mark_eV": -1.5}}, "states_at_the_fermi_level_per_eV_per_atom": 0.37, "mean_states_per_eV_per_atom_in_ranges_from_the_fermi_level": {"−1.5 to 0 eV": 0.55, "−0.3 to 0 eV": 0.4, "0 to 0.3 eV": 0.4, "0 to 1.5 eV": 0.37}, "shares_at_the_fermi_level_percent": {"Hf 5d": 66, "Ni 3d": 15, "Si 3p": 11, "the rest": 8}, "states_at_the_fermi_level_per_eV_per_atom_of_its_element": {"Hf 5d": 0.57, "Ni 3d": 0.38, "Si 3p": 0.094}}, "structure": {"cell": {"a": 9.717, "b": 3.809, "c": 12.788, "beta": 110}, "sites": [["Hf", "4i", 0.0208, 0, 0.3779], ["Hf", "4i", 0.1067, 0, 0.9202], ["Hf", "4i", 0.2474, 0, 0.2267], ["Ni", "4i", 0.2616, 0, 0.6044], ["Si", "4i", 0.3627, 0, 0.4569], ["Si", "4i", 0.3853, 0, 0.9243], ["Si", "4i", 0.4663, 0, 0.7653]], "relaxed_in": "r²SCAN", "starting_structure": "a calculated one from the Alexandria database"}, "ground_state": {"method": "r²SCAN", "program": "our DFT code", "energy_above_hull_meV_per_atom": 0, "magnetic_order": "none"}, "notes_on_the_results": {"notes": ["Within 1.5 eV of the Fermi level the density of states, per eV and atom and averaged over about 0.1 eV, is highest (0.84) at the lower end of that range. Within 1.5 eV of the Fermi level it is lowest (0.25) at +0.70 eV."]}, "run_times": {"this_property": ["Our DFT code, r²SCAN single point with density of states (14 atoms, 10×10×10 k-mesh, 19×19×19 k-mesh for the density of states): 3.9 min on 16 vCPUs (AMD EPYC)."]}}